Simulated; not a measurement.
{"formula": "C10H12O14Y2", "space_group": "P-1", "property": "Seebeck coefficient against doping and temperature", "of": {"carriers": "holes"}, "method": {"name": "Boltzmann equation at a constant relaxation time, on r²SCAN's bands with spin–orbit coupling and without rVV10", "program": "The DFT code and BoltzTraP2 26.3.1", "known_error": "In our only tests with gaps over 1 eV in r²SCAN, on three oxides and TiCoSb, whose gaps reach 2.2 eV, it fell short of all 14 measured coefficients, typically by a third."}, "notes": ["BoltzTraP2 interpolated the bands from 62 k-points that symmetry leaves distinct, and misses further points near the edges by about 1 meV.", "Each mass is that of one parabolic band with as many holes and the same conductivity or Seebeck coefficient.", "While one sign of carrier conducts, the coefficient depends on how the relaxation time changes with energy, and not on its length. The second set of values has scattering in proportion to the density of states, which in doped crystals missed measurements by more, nearly always falling short, and sometimes had the wrong sign.", "The highest power factor is sought among the dopings of 10¹⁷ to 10²¹ per cm³ that give the coefficient the carriers' own sign, and leave the Fermi level within 0.5 eV of the gap.", "Doping only moves the Fermi level in the static crystal's bands, which is crude at 10²¹ per cm³. Phonon drag and polarons are left out, and whether the crystal can be so doped or so heated isn't calculated.", "The remaining notes are on the crystal's structure and ground state.", "The gap in r²SCAN+rVV10 is typically 20 to 30% too narrow, by our tests."], "caution": "Some of these results are doubtful; see the notes after them.", "structure": {"cell": {"a": 6.579, "b": 7.424, "c": 7.952, "alpha": 100.81, "beta": 102.55, "gamma": 100.72}, "sites": [["Y", "2i", 0.0375, 0.1162, 0.2988], ["H", "2i", 0.2061, 0.4861, 0.0632], ["H", "2i", 0.3686, 0.147, 0.0945], ["H", "2i", 0.3563, 0.6356, 0.9636], ["H", "2i", 0.4235, 0.6942, 0.3668], ["H", "2i", 0.4455, 0.4473, 0.7462], ["H", "2i", 0.5154, 0.2186, 0.291], ["C", "2i", 0.1215, 0.5371, 0.5162], ["C", "2i", 0.1485, 0.759, 0.0946], ["C", "2i", 0.2999, 0.6301, 0.0822], ["C", "2i", 0.3394, 0.1603, 0.7321], ["C", "2i", 0.4823, 0.6734, 0.2484], ["O", "2i", 0.0516, 0.7956, 0.9539], ["O", "2i", 0.12, 0.8227, 0.2433], ["O", "2i", 0.2014, 0.7018, 0.6127], ["O", "2i", 0.2029, 0.0919, 0.5814], ["O", "2i", 0.2191, 0.4288, 0.446], ["O", "2i", 0.3143, 0.0873, 0.859], ["O", "2i", 0.3664, 0.1773, 0.2192]], "relaxed_in": "r²SCAN+rVV10", "starting_structure": "a measured one from the Crystallography Open Database"}, "values": {"net_doping_per_cm3": [1e+18, 1e+19, 1e+20, 1e+21], "seebeck_coefficient_microvolt_per_K": {"300 K": [678, 480, 282, 87], "600 K": [725, 527, 328, 125], "900 K": [755, 557, 358, 157]}, "seebeck_coefficient_with_scattering_by_density_of_states_microvolt_per_K": {"300 K": [637, 439, 242, 53], "600 K": [698, 500, 301, 100], "900 K": [733, 534, 336, 135]}, "seebeck_coefficient_by_axis_microvolt_per_K": {"best conducting": {"300 K": [683, 485, 287, 92], "600 K": [724, 525, 326, 120], "900 K": [745, 546, 347, 142]}, "second": {"300 K": [663, 465, 266, 62], "600 K": [709, 511, 312, 108], "900 K": [744, 546, 347, 149]}, "third": {"300 K": [678, 480, 287, 151], "600 K": [818, 620, 424, 242], "900 K": [872, 673, 475, 280]}}, "conductivity_over_relaxation_time_1e18_per_ohm_m_s": {"300 K": [0.005, 0.05, 0.48, 3.6], "600 K": [0.0028, 0.028, 0.28, 2.2], "900 K": [0.0019, 0.018, 0.18, 1.5]}, "conductivity_over_relaxation_time_by_axis_1e18_per_ohm_m_s": {"best conducting": {"300 K": [0.011, 0.11, 1.0, 8.1], "600 K": [0.0062, 0.062, 0.61, 4.9], "900 K": [0.004, 0.04, 0.39, 3.2]}, "second": {"300 K": [0.0037, 0.037, 0.36, 2.3], "600 K": [0.0019, 0.019, 0.18, 1.3], "900 K": [0.0011, 0.011, 0.11, 0.89]}, "third": {"300 K": [0.0005, 0.005, 0.047, 0.34], "600 K": [0.00041, 0.0041, 0.041, 0.4], "900 K": [0.00045, 0.0045, 0.045, 0.46]}}, "fermi_level_below_the_valence_band_top_eV": {"300 K": [-0.15, -0.09, -0.03, 0.05], "600 K": [-0.36, -0.24, -0.12, 0.01], "900 K": [-0.58, -0.41, -0.23, -0.03]}, "conductivity_mass_in_electron_masses": {"300 K": [5.6, 5.6, 5.8, 7.8], "600 K": [9.9, 9.9, 10, 13], "900 K": [15, 15, 16, 19]}, "seebeck_mass_in_electron_masses": {"300 K": [4.2, 4.2, 4.1, 3.1], "600 K": [3.0, 3.0, 3.0, 2.4], "900 K": [2.5, 2.5, 2.5, 2.2]}, "highest_power_factor_over_relaxation_time_1e10_W_per_m_K2_s": {"300 K": 4.8, "600 K": 4.4, "900 K": 4.0}, "doping_at_that_power_factor_per_cm3": {"300 K": 3e+20, "600 K": 4e+20, "900 K": 6e+20}, "seebeck_coefficient_at_that_power_factor_microvolt_per_K": {"300 K": 191, "600 K": 200, "900 K": 201}, "gap_of_these_bands_eV": 4.13}, "ground_state": {"method": "r²SCAN+rVV10", "program": "dft", "energy_above_hull_meV_per_atom": 83, "magnetic_order": "none"}, "notes_on_the_results": {"notes": ["The holes are so heavy that they may hop rather than move in bands, which the calculation assumes.", "The bands have a gap of 4.13 eV, against a gap of 4.13 eV without spin–orbit coupling.", "Within 0.3 eV of their top, the valence bands have maxima at the zone-boundary point k = (0.5, 0, 0) (one valley), at the zone-boundary point k = (0, 0.5, 0) (one valley, 0.09 eV lower) and at a point near k = (0.2, 0.4, 0.02) (2 valleys, 0.22 eV lower). Here k is in the reciprocal axes of the conventional cell. Valleys with a barrier of under 15 meV between them count as one.", "The values without an axis are for grains of all orientations side by side. In so low a symmetry the axes are the conductivity's principal ones, which are found anew at each doping and temperature. It can conduct under 5% as well along the third as it does at best, so the coefficient there is of little use."]}, "run_times": {"this_property": ["r²SCAN single point, 2 runs (38 atoms): 8 s (36 k-points) and 18 s (120 k-points) on 16 vCPUs (AMD EPYC).", "r²SCAN single point with band energies, 2 runs (38 atoms, 36 k-points): 9 s (bands at 29 k-points) and 20 s (bands at 140 k-points) on 16 vCPUs (AMD EPYC).", "r²SCAN+SOC single point with band energies, 2 runs (38 atoms, 36 k-points): 49 s (bands at 62 k-points) and 51 s (bands at 40 k-points) on 16 vCPUs.", "BoltzTraP2, band interpolation and Boltzmann transport (38 atoms, 14 bands, 62 irreducible k-points): 4 s on 4 vCPUs (Intel Xeon).", "BoltzTraP2, band interpolation and search for valleys (38 atoms, 14 bands, 62 irreducible k-points): 2 s on 4 vCPUs (Intel Xeon).", "Together these used 42 vCPU-minutes."]}}